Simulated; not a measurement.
{"formula": "Yb2PdWO6", "space_group": "C2/m", "property": "electric field gradients and quadrupole couplings", "method": {"name": "r²SCAN+U (U = 3 eV on W)", "program": "dft", "known_error": "In our tests on 74 crystals, none a known magnet or with a U, 83 quadrupole couplings lay typically 10% from the measured ones, but small ones can be far off, and in four salts with nearly degenerate d orbitals Fe's Mössbauer splittings were mostly 1.6 to 3 times too large."}, "notes": ["The gradients are for atoms at rest. Vzz is the tensor's principal value of largest size. A coupling is the size of eQVzz/h, for the isotope's tabulated quadrupole moment Q (Stone, IAEA, INDC(NDS)-0833, 2021). A site's number counts its element's sites in the structure's order.", "Spin–orbit coupling is left out, which can move the gradients at and beside Yb and W. In our tests it moved some heavy elements' by next to nothing, and Bi's in Bi₂Se₃ by over half.", "We haven't compared a gradient at W with measurement, so the known error doesn't cover it.", "The gradients are those of the magnetic state, whose order, uneven filling of the orbitals or slight distortion can give a site a gradient or an asymmetry that the structure's symmetry forbids. Where it makes a site's atoms differ, the largest is given. An NQR line leaves out the hyperfine field of that order, which would split it.", "The remaining notes are on the crystal's structure and ground state.", "r²SCAN binds trivalent Yb too weakly, by about 0.6 eV for each Yb atom beyond its usual error, and divalent YbCl₂ by 0.4, in our tests against measurement. It also puts Yb's filled 4f levels too high, which narrows the gap of a compound of divalent Yb or closes it.", "r²SCAN+U can choose the wrong magnetic order, or give one to a crystal that really has none."], "caution": "Some of these results are doubtful; see the notes after them.", "values": {"sites": {"Yb": {"Vzz_1e21_V_per_m2": null}, "Pd": {"Vzz_1e21_V_per_m2": null}, "W": {"Vzz_1e21_V_per_m2": -23.0, "asymmetry": 0.5}, "O1": {"Vzz_1e21_V_per_m2": 1.92, "asymmetry": 0.4, "Vzz_axis": "along b", "isotope": "17O", "quadrupole_coupling_size_MHz": 1.19, "highest_NQR_line_MHz": 0.346}, "O2": {"Vzz_1e21_V_per_m2": 2.97, "asymmetry": 0.7, "Vzz_axis": "at 37° to its shortest bond (to W)", "isotope": "17O", "quadrupole_coupling_size_MHz": 1.84, "highest_NQR_line_MHz": 0.511}}}, "structure": {"cell": {"a": 10.052, "b": 5.398, "c": 5.175, "beta": 112.12}, "sites": [["Yb", "4i", 0.2357, 0, 0.7136], ["Pd", "2a", 0, 0, 0], ["W", "2d", 0, 0.5, 0.5], ["O", "4i", 0.3328, 0, 0.1704], ["O", "8j", 0.0935, 0.2532, 0.353]], "relaxed_in": "r²SCAN+U (U = 3 eV on W)", "starting_structure": "a calculated one from the Alexandria database"}, "ground_state": {"method": "r²SCAN+U", "program": "dft", "energy_above_hull_meV_per_atom": 244, "magnetic_order": "ferromagnetic", "kind_of_order_is_decided_in_this_method": false}, "notes_on_the_results": {"notes": ["In 10²¹ V/m², Vzz comes out as −21.8 (asymmetry 0.09) at Yb. That isn't given as a value, since the f shell may be partly filled, and this calculation can't be relied on for which of its orbitals are filled.", "In 10²¹ V/m², Vzz comes out as −2.92 (asymmetry 0.18) at Pd. That isn't given as a value, since it's what is left of large parts that cancel, on which our codes have disagreed.", "By Löwdin's projections, O1's p orbital along the axis of Vzz holds 1.63 electrons, and the two across it 1.65 each on average; O2's p orbital along the axis of Vzz holds 1.61 electrons, and the two across it 1.68 each on average. These counts move charge from anions to cations, so they compare only between sites with like neighbours, and to about 0.03 electron. In our tests an imbalance of under 0.2 electron followed the gradient poorly.", "At W, a coarser mesh of k-points may change the gradient by up to a quarter, or by 0.04 × 10²¹ V/m² where it is small.", "The remaining notes are on the crystal's structure and ground state.", "The magnetic order is undecided, since the lowest states are too close to rank with confidence.", "The crystal comes out as a metal with its U, which suits insulators: a U favours moments, and an order of charges or orbitals that would open a gap can be missed."]}, "run_times": {"this_property": ["r²SCAN+U single point with electric field gradients, 2 runs (10 atoms, spin-polarised): 4.7 min (1,536 k-points) and 7.7 min (3,456 k-points) on 16 vCPUs (Intel Xeon).", "r²SCAN+U single point (10 atoms, 810 k-points, spin-polarised): 55 s on 16 vCPUs (AMD EPYC).", "Together these used 3.5 vCPU-hours."]}}